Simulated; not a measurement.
{"formula": "GdScO3", "space_group": "Pnma", "property": "relaxed structure and ground state", "method": {"name": "r²SCAN+D3", "program": "dft", "in_general": "The crystal is relaxed with density functional theory in a plane-wave PAW code, using r²SCAN+D3, with spin. That is r²SCAN, a meta-GGA functional, with the D3(BJ) correction for dispersion forces. DFT starts from a learned potential's guess (PET-MAD or PET-OMat) where that lies near the starting structure, and from the starting structure too where the guess goes far. A few collinear magnetic orders are tried wherever a moment survives, and the relaxation keeps the starting symmetry unless such an order lowers it. All this is at 0 K, for perfectly ordered crystals, without zero-point energy, spin–orbit coupling or a Hubbard U. D3 adds an attraction between pairs of atoms, whose strength goes by their elements and their numbers of neighbours. It is used with Becke–Johnson damping and without its three-body term. D4 has one, but its pair terms differ too, since they depend on charges and have other fitted numbers. In the binding between layers, chains or molecules, that difference outweighed the triples in about half of 38 crystals that we compared. For some elements the pairs' strength can change abruptly with the number of neighbours, which put steps of up to 75 meV per atom in the energies of their measured crystals as we scaled the cells. Such steps turned up with Cr, Mn, Fe, Co, Ni, Ge, Mo, Tc, Ru, Pd, In, Sn, W, Re, Tl and Pb, though seldom with some of them."}, "structure": {"cell": {"a": 5.735, "b": 7.911, "c": 5.462}, "sites": [["Gd", "4c", 0.0611, 0.25, 0.4821], ["Sc", "4a", 0, 0, 0], ["O", "4c", 0.4502, 0.25, 0.6219], ["O", "8d", 0.1951, 0.5635, 0.6925]], "relaxed_in": "r²SCAN+D3", "starting_structure": "a measured one from the Crystallography Open Database", "before_relaxation": {"space_group": "Pnma", "cell": {"a": 5.742, "b": 7.926, "c": 5.482}, "sites": [["Gd", "4c", 0.0594, 0.25, 0.4839], ["Sc", "4a", 0, 0, 0], ["O", "4c", 0.4494, 0.25, 0.6201], ["O", "8d", 0.1956, 0.5623, 0.6927]]}}, "values": {"volume_Å3_per_atom": 12.39, "density_g_per_cm3": 6.71, "formation_energy_eV_per_atom": -3.855, "band_gap_eV": 4.64, "least_direct_gap_eV": 4.64, "magnetic_order": "antiferromagnetic", "net_spin_moment_μB_per_formula_unit": 0.0, "largest_atomic_spin_moment_μB": 6.85}, "measured": ["Measured at an unlisted temperature: a = 5.742 Å, b = 7.926 Å and c = 5.482 Å (Zhurnal Neorganicheskoi Khimii 32, 2087, 1987; COD 1539552). The relaxed volume is 0.7% smaller. In the measured cell, the relaxed fractional coordinates put every atom within 0.02 Å of its measured place."], "notes_on_the_results": {"notes": ["Relaxed GdScO₃: space group Pnma, 20 atoms in the primitive cell, 12.39 Å³ per atom, 6.71 g/cm³", "Neighbours: Gd has 8 O at 2.25 to 2.84 Å [1 more O at 3.36 Å]. Sc has 6 O (2 at 2.08, 2 at 2.10 and 2 at 2.11 Å) [ScO₆ octahedron]. O1 has 2 Sc at 2.11 Å and 2 Gd at 2.25 and 2.36 Å. O2 has 2 Sc at 2.08 and 2.10 Å and 3 Gd (1 at 2.29, 1 at 2.58 and 1 at 2.84 Å). The shortest Gd–Sc distance is 3.20 Å, Gd–Gd 3.83 Å and Sc–Sc 3.96 Å.", "Formation energy: −3.855 eV per atom, from ferromagnetic hcp Gd (space group P6_3/mmc), hcp Sc (space group P6_3/mmc, ferromagnetic in r²SCAN+D3, unlike the real metal; the moments lower it by about 40 meV per atom) and O₂ molecules.", "Magnetism: antiferromagnetic, with no net moment. Spins are opposed in all of the Gd–Gd pairs at 3.83 Å and in all at 4.02 Å. The spins form alternating (110) layers, 2.3 Å apart. The pairs that O bridges at over 140° are Gd–O–Gd at 5.27 Å (154°), all parallel. The moments within atomic spheres, whose radii are about 0.4 of each atom's shortest bond and so grow with it, are Gd ±6.85 μB.", "This is the lowest state found from 14 collinear starts. On the structure relaxed from parallel spins, rougher runs with fewer k-points give the states these energies in meV per Gd, by the share of Gd–Gd pairs that are opposed: this order (all at 3.83 Å, all at 4.02 Å, all at 4.10 Å and none at 5.27 Å), −1.7; all at 3.83 Å, half at 4.02 Å, all at 4.10 Å and half at 5.27 Å, −1.4; all at 3.83 Å, none at 4.02 Å, all at 4.10 Å and all at 5.27 Å, −1.1; half at 3.83 Å, all at 4.02 Å, half at 4.10 Å and half at 5.27 Å, −1.0; parallel, 0. With the full k-points, and relaxed only where that promised a gain, this state lies 1.7 meV per Gd below parallel spins. This order promised next to none, so its structure is the one to which the parallel start relaxed. The list leaves out further states, from −0.9 up.", "Band gap (r²SCAN+D3): 4.64 eV, direct, at Γ."]}, "run_times": {"this_calculation": ["r²SCAN+D3 single point, 8 runs (20 atoms, spin-polarised): from 9 s (24 k-points, light settings) to 27 s (36 k-points) on 4 vCPUs, summing to 1.8 min.", "r²SCAN+D3 single point, 12 runs (spin-polarised): from 10 s (40 atoms, 12 k-points, light settings) to 48 s (20 atoms, 150 k-points) on 16 vCPUs, summing to 5.2 min.", "r²SCAN+D3 relaxation (20 atoms, 36 k-points, spin-polarised, 5 steps): 9 s on 16 vCPUs (AMD EPYC).", "r²SCAN+D3 single point with band energies, 2 runs (20 atoms, 150 k-points, spin-polarised): 22 s (bands at 5 k-points) and 45 s (bands at 74 k-points) on 16 vCPUs.", "s-dftd3, D3 dispersion energies at several volumes (20 atoms): 1 s on 4 vCPUs (AMD EPYC).", "Together these used 1.8 vCPU-hours."]}}